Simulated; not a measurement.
{"formula": "Sr2HgBiAs", "space_group": "P2_1/m", "property": "relaxed structure and formation energy", "method": {"name": "r²SCAN+rVV10", "program": "our DFT code"}, "notes": ["A learned potential took the relaxation's first steps, and DFT finished it. No distortion of lower symmetry was looked for, except any that an order of spins or orbitals brings, so the crystal may be unstable against one.", "The values with spin–orbit coupling rest on a further run, with no atom moved. All the others leave it out. In our tests on six compounds, our DFT code and VASP differed by 0.01 eV per atom on average in the coupling's effect on the formation energy.", "The hull is built from a list of measured and predicted phases of these elements, in the same method. Most of those were relaxed by a learned potential and then loosely by DFT, which in a few left the potential's cell as it was.", "Without spin–orbit coupling, which lowers free atoms of Tl, Pb, Bi and Po, the cohesive energy is too high.", "A label such as Sr1 counts that element's sites, in the structure's order.", "Our list of phases has no other structure of this formula, so none was compared.", "Its two gaps alone don't show whether spin–orbit coupling has inverted the bands."], "caution": "Some of these results are doubtful; see the notes after them.", "values": {"formation_energy_eV_per_atom": -0.921, "energy_above_hull_meV_per_atom": 39, "cohesive_energy_eV_per_atom": 2.97, "band_gap_eV": 0.0, "states_at_fermi_level_per_eV_per_atom": 0.005, "unenhanced_sommerfeld_coefficient_mJ_per_K2_per_mol_of_atoms": 0.012, "density_g_per_cm3": 6.59, "volume_Å3_per_atom": 33.23, "magnetic_order": "none", "formation_energy_with_spin_orbit_eV_per_atom": -0.934, "band_gap_with_spin_orbit_eV": 0.07, "dimensions_of_bonding": 3, "is_polar": false, "nearest_neighbours_Å": {"Hg–As": 2.55, "Hg–Bi": 2.89, "Sr–As": 3.0}, "neighbours": {"Sr1": "2 As at 3.07 Å (98° apart), 1 Hg at 3.46 Å and 3 Bi (2 at 3.57 and 1 at 3.63 Å)", "Sr2": "3 As (1 at 3.00 and 2 at 3.13 Å) and 2 Bi at 3.60 Å [SrAs₃, with angles of 89 and 95°; 1 more Bi at 4.21 Å]", "Hg": "1 As at 2.55 Å and 2 Bi at 2.89 Å", "Bi": "2 Hg at 2.89 Å (106° apart) and 5 Sr (2 at 3.57, 2 at 3.60 and 1 at 3.63 Å) [1 more Sr at 4.21 Å]", "As": "1 Hg at 2.55 Å and 5 Sr (1 at 3.00, 2 at 3.07 and 2 at 3.13 Å) [AsHgSr₅ octahedron, angles 81 to 103°]"}, "lowest_mixture_of_other_formulas": [{"formula": "Sr2HgAs2", "space_group": "Cmc2_1", "share_of_atoms": 0.5, "formation_energy_eV_per_atom": -1.073, "structure_is_by_analogy": true}, {"formula": "Sr9Hg4Bi9", "space_group": "Pbam", "share_of_atoms": 0.451, "formation_energy_eV_per_atom": -0.865, "structure_is_by_analogy": true}, {"formula": "Sr3Hg3Bi4", "space_group": "I-43d", "share_of_atoms": 0.026, "formation_energy_eV_per_atom": -0.653, "structure_is_from": "Alexandria"}, {"formula": "Sr3Hg4Bi2", "space_group": "C2/m", "share_of_atoms": 0.023, "formation_energy_eV_per_atom": -0.699, "structure_is_from": "OQMD"}], "energy_above_that_mixture_meV_per_atom": 39}, "structure": {"cell": {"a": 7.95, "b": 4.628, "c": 9.384, "beta": 105.76}, "sites": [["Sr", "2e", 0.1889, 0.25, 0.4013], ["Sr", "2e", 0.2268, 0.25, 0.9785], ["Hg", "2e", 0.5114, 0.25, 0.7339], ["Bi", "2e", 0.7146, 0.25, 0.2975], ["As", "2e", 0.8442, 0.25, 0.8202]], "relaxed_in": "r²SCAN+rVV10", "before_relaxation": {"source": "a calculated one from the Alexandria database", "space_group": "P2_1/m", "cell": {"a": 8.143, "b": 4.664, "c": 9.552, "beta": 106.48}, "sites": [["Sr", "2e", 0.187, 0.25, 0.4007], ["Sr", "2e", 0.2202, 0.25, 0.9778], ["Hg", "2e", 0.5069, 0.25, 0.7381], ["Bi", "2e", 0.7215, 0.25, 0.2968], ["As", "2e", 0.8396, 0.25, 0.8187]]}}, "notes_on_the_results": {"notes": ["The states at the Fermi level are averaged over about 0.1 eV. The mesh of k-points doesn't resolve so few, so they and the Sommerfeld coefficient are only rough.", "Through its 2 As, Sr1 shares an edge with 1 Sr, and corners with 6 Sr (Sr–As–Sr 98 to 165°). Through its 3 As, Sr2 shares edges with 3 Sr, and corners with 6 Sr (Sr–As–Sr 95 to 165°). That count leaves out Hg and Bi.", "The formation energy is relative to fcc Sr (ferromagnetic in r²SCAN+rVV10, unlike the real metal; the moments lower that metal by about 8 meV per Sr atom), solid Hg, rhombohedral Bi and grey As.", "No moments survive from a start with parallel spins.", "Any gap is under 0.05 eV, as the valence and conduction bands touch or nearly do.", "Its bands, in r²SCAN+rVV10, touch or overlap only slightly, and that functional can close a real gap."], "on_the_method": {"known_error": "On compounds with a large volume per atom in our tests, it missed measured formation enthalpies by 0.06 eV per atom and volumes by 1.7% on average. Its competing phases and elements may have used any of our builds. Put on one zero, their energies agreed within 0.13 meV per atom in nine of ten, but about one magnetic run in fifty ended in another state."}}, "run_times": {"relaxation_and_ground_state": ["The learned potential PET-MAD, first guess at the structure, which DFT may not use (10 atoms): 16 s on 4 vCPUs (AMD EPYC).", "Our DFT code, r²SCAN+rVV10 single point, 2 runs (10 atoms): 19 s (32 k-points, spin-polarised) and 21 s (100 k-points, light settings) on 4 vCPUs (Intel Xeon).", "Our DFT code, r²SCAN+rVV10 single point, 2 runs (10 atoms): 7 s (280 k-points) and 12 s (100 k-points, spin-polarised, light settings) on 16 vCPUs.", "Our DFT code, r²SCAN+rVV10 relaxation, 2 runs (10 atoms): 15 s (60 k-points, 7 steps) and 17 s (120 k-points, 2 steps) on 16 vCPUs (Intel Xeon).", "Our DFT code, r²SCAN+rVV10 single point with band energies, 4 runs (10 atoms, 140 k-points): from 8 s (bands at 22 k-points) to 16 s (bands at 208 k-points) on 16 vCPUs (Intel Xeon), summing to 47 s.", "Our DFT code, r²SCAN+rVV10 single point with density of states (10 atoms, 72 k-points, 576-point k-mesh for the density of states): 29 s on 16 vCPUs (Intel Xeon).", "Our DFT code, r²SCAN+rVV10+SOC single point with density of states (10 atoms, 72 k-points, 576-point k-mesh for the density of states): 5.3 min on 16 vCPUs (Intel Xeon).", "Our DFT code, r²SCAN+rVV10+SOC single point with band energies, 2 runs (10 atoms, 72 k-points): 11 s (with a search for the band edges over many further k-points) and 35 s (bands at 15 k-points) on 16 vCPUs.", "Together these used 2.3 vCPU-hours."]}}